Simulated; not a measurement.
{"material": "Pmmn Cu₃Sn(021) on P2₁3 CoSi(100)", "family": "joints between two conductors", "design": {"substrate": "CoSi", "film": "Cu3Sn", "fit": 1}, "method": "One abrupt interface between two stoichiometric slabs in vacuum, at 0 K, with the film strained to the substrate. Indices are on the axes of each space group's standard setting. Each crystal was relaxed beforehand in r²SCAN+rVV10 in VASP. The learned potential PET-MAD ranked its faces and endings, and with D3 chose the arrangement, and but for magnetic metals and some other magnets set the film's thinning and inner displacements and each slab's far face, which DFT holds as they are. r²SCAN+rVV10 in our DFT code (PAW, 480 eV, dipole correction) relaxed up to 6 Å on each side of the interface, and the same atoms of each slab alone, for up to three pairs of endings. The values are those of the pair with the highest work of separation less the cost of its two cuts, which is the potential's less what the bare slabs gain in DFT.", "check_against_measurements": {"summary": "The works were compared with published values for 30 pairs. The 6 pairs of solid elements, whose values rest on estimated surface energies, were 0.27 J/m² off (root mean square), but the 24 of a metal on a carbide, nitride or boride, mostly measured as liquid drops and then raised by 28% (the median by which the solid metals' calculated surface energies exceed their liquids' measured surface tensions), were 1.3 J/m² too high on average, and their differences hardly beat predicting none (1.15 against 1.26 J/m²). The work functions of 41 faces, nearly all of elements, were 0.31 eV off, and 0.11 eV too low on average. Works between other compounds, and the distance, are unchecked. About a fifth of the library was added after this comparison: most of its magnets, ordered alloys and semimetals, every crystal of over 24 atoms, and those with Pr, Nd or a noble gas.", "properties": {"work of separation": {"bar": "missed, with an error in a change of 1.18 J/m², against a bar of 0.45 and 1.44 for predicting no change", "least_change_taken_as_resolved": "1.45 J/m²"}, "contact potential": {"bar": "missed, with an error in a change of 0.41 eV, against a bar of 0.30 and 0.82 for predicting no change", "least_change_taken_as_resolved": "0.45 eV"}}}, "warnings": ["Nothing tests how far the two crystals would react in time, or whether this interface could be grown. Other faces, endings or oxygen contents can give very different values."], "caution": "Some of these results are doubtful; see the notes after them.", "substrate": {"formula": "CoSi", "space_group": "P2_13", "lattice_lengths_A": [4.376, 4.376, 4.376], "face": "(100)", "cells_in_the_ending": 1, "outer_planes_before_relaxing": "CoSi, CoSi at 0.9 Å, CoSi at 2.2 Å", "on_the_relaxed_bare_face": "each element's outermost atom lies at a depth of 0.0 Å for Si and 0.0 Å for Co", "bare_work_function_eV": 4.6}, "film": {"formula": "Cu3Sn", "space_group": "Pmmn", "lattice_lengths_A": [4.282, 5.459, 4.757], "face": "(021)", "cells_in_the_ending": 1, "outer_planes_before_relaxing": "Cu₃Sn, Cu₃Sn at 0.9 Å, Cu₃Sn at 2.4 Å", "on_the_relaxed_bare_face": "each element's outermost atom lies at a depth of 0.0 Å for Sn and 0.2 Å for Cu", "note": "The lattice lengths are the unstrained crystal's, and the bare levels the strained film's.", "bare_work_function_eV": 4.54}, "fit": "2 cells of Cu₃Sn(021) on 5 of CoSi(100), with [100] along [010], in 95.7 Å² and 200 atoms; the film is strained by +2.2% and −0.3% in the plane and −0.9% along its normal", "values": {"work_of_separation_J_per_m2": 2.46, "shortest_distance_across_A": 2.27, "contact_potential_eV": -0.06}, "standard_errors": {}, "definitions": {"work_of_separation_J_per_m2": "The energy to part the interface into two relaxed slabs, with the film still strained.", "shortest_distance_across_A": "The shortest distance between an atom of the substrate and one of the film.", "contact_potential_eV": "The film's work function less the substrate's, on the bare faces that join."}, "search": ["the learned potential PET-MAD, with D3's dispersion, relaxed 32 placings, and has a work of separation of 2.82 J/m² for this one", "CoSi ends, before relaxing and in one cell of its face, in CoSi, CoSi at 0.9 Å, CoSi at 2.2 Å", "Cu₃Sn ends, before relaxing and in one cell of its face, in Cu₃Sn, Cu₃Sn at 0.9 Å, Cu₃Sn at 2.4 Å"], "other_endings": [], "bonding": "shortest distance across 2.27 Å (Cu–Si, the film's atom first); contacts within 1.17 times their covalent radii and 0.7 Å of both atoms' shortest: Cu–Si 14.6 per nm² at 2.27–2.70 Å, Cu–Co 20.9 per nm² at 2.38–2.97 Å, Sn–Co 5.2 per nm² at 2.55–2.81 Å, Sn–Si 2.1 per nm² at 2.61–2.90 Å", "structure": {"cell_A": [[4.376, 0.0, 0.0], [0.0, 21.879, 0.0], [0.0, 0.0, 38.4]], "symbols": "Co Si Si Co Co Si Si Co Co Si Si Co Co Si Si Co Co Si Si Co Co Si Si Co Co Si Si Co Co Si Si Co Co Si Si Co Co Si Si Co Co Si Si Co Co Si Si Co Co Si Si Co Co Si Si Co Co Si Si Co Co Si Si Co Co Si Si Co Co Si Si Co Co Si Si Co Co Si Si Co Co Si Si Co Co Si Si Co Co Si Si Co Co Si Si Co Co Si Si Co Co Si Si Co Co Si Si Co Co Si Si Co Co Si Si Co Co Si Si Co Cu Cu Sn Cu Cu Sn Cu Cu Cu Cu Sn Cu Cu Sn Cu Cu Cu Cu Sn Cu Cu Sn Cu Cu Cu Cu Sn Cu Cu Sn Cu Cu Cu Cu Sn Cu Cu Sn Cu Cu Cu Cu Sn Cu Cu Sn Cu Cu Cu Cu Sn Cu Cu Sn Cu Cu Cu Cu Sn Cu Cu Sn Cu Cu Cu Cu Sn Cu Cu Sn Cu Cu Cu Cu Sn Cu Cu Sn Cu Cu", "substrate_atoms": 120, "positions_from_the_learned_potential_A": [[0.47, 1.76, 7.5], [2.67, 2.56, 7.43], [0.42, 3.94, 8.08], [2.64, 0.42, 8.31], [1.74, 2.65, 9.59], [3.97, 1.77, 9.58], [1.77, 0.41, 10.39], [3.92, 3.9, 10.47], [0.46, 1.72, 11.72], [2.6, 2.59, 11.76], [0.41, 3.97, 12.58], [2.64, 0.46, 12.62], [1.73, 2.64, 13.9], [3.97, 1.78, 13.95], [1.78, 0.41, 14.77], [3.92, 3.91, 14.81], [0.46, 1.72, 16.07], [2.6, 2.6, 16.14], [0.39, 3.97, 16.94], [2.65, 0.46, 16.98], [1.7, 2.65, 18.24], [3.97, 1.79, 18.4], [1.79, 0.41, 19.11], [3.82, 4.0, 19.08], [0.47, 6.13, 7.5], [2.67, 6.94, 7.43], [0.42, 8.32, 8.08], [2.64, 4.79, 8.31], [1.74, 7.03, 9.59], [3.97, 6.15, 9.58], [1.77, 4.78, 10.39], [3.92, 8.28, 10.47], [0.46, 6.1, 11.72], [2.6, 6.97, 11.76], [0.41, 8.34, 12.58], [2.64, 4.83, 12.62], [1.73, 7.02, 13.9], [3.97, 6.15, 13.95], [1.78, 4.78, 14.75], [3.93, 8.29, 14.79], [0.46, 6.1, 16.05], [2.61, 6.97, 16.1], [0.43, 8.34, 16.91], [2.63, 4.85, 16.94], [1.73, 7.02, 18.19], [3.94, 6.19, 18.36], [1.67, 4.83, 19.03], [3.94, 8.35, 19.11], [0.47, 10.51, 7.5], [2.67, 11.31, 7.43], [0.42, 12.69, 8.08], [2.64, 9.17, 8.31], [1.74, 11.4, 9.59], [3.97, 10.52, 9.58], [1.77, 9.16, 10.39], [3.92, 12.65, 10.47], [0.46, 10.47, 11.72], [2.6, 11.34, 11.76], [0.41, 12.72, 12.58], [2.64, 9.21, 12.62], [1.73, 11.4, 13.9], [3.97, 10.53, 13.95], [1.79, 9.16, 14.74], [3.93, 12.67, 14.8], [0.48, 10.47, 16.03], [2.62, 11.35, 16.1], [0.42, 12.72, 16.94], [2.68, 9.21, 16.91], [1.76, 11.36, 18.18], [4.01, 10.53, 18.31], [1.8, 9.15, 18.98], [3.93, 12.68, 19.07], [0.47, 14.88, 7.5], [2.67, 15.69, 7.43], [0.42, 17.07, 8.08], [2.64, 13.55, 8.31], [1.74, 15.78, 9.59], [3.97, 14.9, 9.58], [1.77, 13.53, 10.39], [3.92, 17.03, 10.47], [0.46, 14.85, 11.72], [2.6, 15.72, 11.76], [0.41, 17.09, 12.58], [2.64, 13.58, 12.62], [1.73, 15.77, 13.9], [3.97, 14.91, 13.95], [1.78, 13.54, 14.76], [3.91, 17.04, 14.82], [0.46, 14.85, 16.06], [2.59, 15.72, 16.14], [0.38, 17.08, 16.97], [2.64, 13.58, 16.96], [1.69, 15.73, 18.25], [3.92, 14.89, 18.35], [1.81, 13.42, 19.15], [3.84, 17.05, 19.14], [0.47, 19.26, 7.5], [2.67, 20.07, 7.43], [0.42, 21.44, 8.08], [2.64, 17.92, 8.31], [1.74, 20.15, 9.59], [3.97, 19.28, 9.58], [1.77, 17.91, 10.39], [3.92, 21.41, 10.47], [0.46, 19.23, 11.72], [2.6, 20.09, 11.76], [0.41, 21.47, 12.58], [2.64, 17.96, 12.62], [1.73, 20.15, 13.9], [3.97, 19.28, 13.95], [1.77, 17.91, 14.76], [3.92, 21.41, 14.82], [0.45, 19.22, 16.07], [2.6, 20.1, 16.14], [0.41, 21.47, 16.96], [2.61, 17.96, 16.98], [1.71, 20.12, 18.25], [3.92, 19.25, 18.37], [1.7, 17.89, 19.13], [3.93, 21.45, 19.13], [3.15, 16.06, 30.7], [3.15, 13.19, 30.61], [3.14, 10.47, 30.97], [3.15, 7.79, 30.64], [0.96, 6.47, 30.12], [0.96, 14.63, 30.43], [0.96, 11.91, 30.12], [0.96, 9.03, 30.11], [3.15, 11.89, 28.54], [3.15, 9.15, 28.47], [3.15, 6.39, 28.46], [3.15, 14.57, 28.49], [0.96, 13.29, 27.88], [0.96, 10.52, 27.82], [0.96, 7.83, 27.79], [0.96, 15.8, 27.79], [3.15, 7.88, 26.25], [3.15, 15.92, 26.21], [3.15, 13.2, 26.21], [3.15, 10.46, 26.21], [0.94, 9.14, 25.51], [0.96, 6.38, 25.47], [0.96, 14.61, 25.51], [0.96, 11.81, 25.48], [3.11, 14.69, 23.94], [3.13, 11.83, 23.86], [3.13, 9.08, 23.84], [3.16, 6.31, 23.84], [0.88, 15.95, 23.28], [0.92, 13.28, 23.13], [0.97, 10.61, 23.36], [0.97, 7.42, 23.02], [2.92, 10.68, 20.47], [2.91, 7.57, 21.42], [2.86, 15.88, 21.47], [3.04, 13.13, 21.44], [0.84, 11.88, 20.94], [0.62, 9.23, 21.28], [0.73, 6.43, 20.58], [0.59, 14.75, 20.53], [3.15, 5.12, 30.7], [3.15, 2.25, 30.61], [3.14, 21.41, 30.97], [3.15, 18.73, 30.64], [0.96, 17.41, 30.12], [0.96, 3.69, 30.43], [0.96, 0.97, 30.12], [0.96, 19.97, 30.11], [3.15, 0.95, 28.54], [3.15, 20.09, 28.47], [3.15, 17.33, 28.46], [3.15, 3.63, 28.49], [0.96, 2.35, 27.88], [0.96, 21.46, 27.82], [0.96, 18.77, 27.79], [0.96, 4.86, 27.79], [3.15, 18.82, 26.25], [3.15, 4.98, 26.21], [3.15, 2.26, 26.21], [3.15, 21.4, 26.21], [0.97, 20.09, 25.48], [0.96, 17.32, 25.53], [0.97, 3.67, 25.53], [0.97, 0.83, 25.45], [3.23, 3.74, 24.0], [3.24, 0.89, 23.87], [3.18, 20.07, 23.84], [3.15, 17.3, 23.82], [0.99, 4.93, 23.15], [1.09, 2.29, 23.16], [1.0, 21.47, 23.26], [0.99, 18.64, 23.23], [2.9, 21.59, 21.55], [2.91, 18.57, 21.36], [3.13, 4.88, 21.53], [2.91, 2.04, 20.55], [0.64, 0.92, 21.06], [0.74, 20.08, 20.91], [0.69, 17.33, 21.23], [0.92, 3.44, 20.85]], "relaxed_positions_A": [[0.47, 1.76, 7.5], [2.67, 2.56, 7.43], [0.42, 3.94, 8.08], [2.64, 0.42, 8.31], [1.74, 2.65, 9.59], [3.97, 1.77, 9.58], [1.77, 0.41, 10.39], [3.92, 3.9, 10.47], [0.46, 1.72, 11.72], [2.6, 2.59, 11.76], [0.41, 3.97, 12.58], [2.64, 0.46, 12.62], [1.73, 2.64, 13.9], [3.97, 1.78, 13.95], [1.78, 0.4, 14.77], [3.92, 3.92, 14.81], [0.46, 1.72, 16.09], [2.6, 2.59, 16.15], [0.38, 3.96, 16.95], [2.65, 0.45, 17.01], [1.7, 2.64, 18.26], [3.98, 1.78, 18.4], [1.77, 0.43, 19.12], [3.82, 4.0, 19.11], [0.47, 6.13, 7.5], [2.67, 6.94, 7.43], [0.42, 8.32, 8.08], [2.64, 4.79, 8.31], [1.74, 7.03, 9.59], [3.97, 6.15, 9.58], [1.77, 4.78, 10.39], [3.92, 8.28, 10.47], [0.46, 6.1, 11.72], [2.6, 6.97, 11.76], [0.41, 8.34, 12.58], [2.64, 4.83, 12.62], [1.73, 7.02, 13.9], [3.97, 6.15, 13.95], [1.77, 4.78, 14.76], [3.93, 8.29, 14.79], [0.46, 6.09, 16.08], [2.61, 6.96, 16.11], [0.42, 8.33, 16.92], [2.63, 4.84, 16.98], [1.73, 7.03, 18.23], [3.93, 6.2, 18.4], [1.66, 4.84, 19.05], [3.92, 8.36, 19.16], [0.47, 10.51, 7.5], [2.67, 11.31, 7.43], [0.42, 12.69, 8.08], [2.64, 9.17, 8.31], [1.74, 11.4, 9.59], [3.97, 10.52, 9.58], [1.77, 9.16, 10.39], [3.92, 12.65, 10.47], [0.46, 10.47, 11.72], [2.6, 11.34, 11.76], [0.41, 12.72, 12.58], [2.64, 9.21, 12.62], [1.73, 11.4, 13.9], [3.97, 10.53, 13.95], [1.78, 9.16, 14.74], [3.93, 12.68, 14.81], [0.47, 10.47, 16.06], [2.62, 11.35, 16.11], [0.41, 12.72, 16.96], [2.68, 9.2, 16.94], [1.75, 11.36, 18.22], [4.01, 10.53, 18.33], [1.77, 9.16, 19.0], [3.91, 12.69, 19.11], [0.47, 14.88, 7.5], [2.67, 15.69, 7.43], [0.42, 17.07, 8.08], [2.64, 13.55, 8.31], [1.74, 15.78, 9.59], [3.97, 14.9, 9.58], [1.77, 13.53, 10.39], [3.92, 17.03, 10.47], [0.46, 14.85, 11.72], [2.6, 15.72, 11.76], [0.41, 17.09, 12.58], [2.64, 13.58, 12.62], [1.73, 15.77, 13.9], [3.97, 14.91, 13.95], [1.78, 13.54, 14.76], [3.91, 17.04, 14.82], [0.45, 14.85, 16.09], [2.59, 15.72, 16.15], [0.38, 17.08, 16.98], [2.64, 13.57, 16.99], [1.7, 15.73, 18.27], [3.93, 14.9, 18.38], [1.8, 13.44, 19.15], [3.82, 17.06, 19.17], [0.47, 19.26, 7.5], [2.67, 20.07, 7.43], [0.42, 21.44, 8.08], [2.64, 17.92, 8.31], [1.74, 20.15, 9.59], [3.97, 19.28, 9.58], [1.77, 17.91, 10.39], [3.92, 21.41, 10.47], [0.46, 19.23, 11.72], [2.6, 20.09, 11.76], [0.41, 21.47, 12.58], [2.64, 17.96, 12.62], [1.73, 20.15, 13.9], [3.97, 19.28, 13.95], [1.77, 17.91, 14.77], [3.92, 21.42, 14.82], [0.44, 19.22, 16.1], [2.59, 20.09, 16.15], [0.4, 21.46, 16.97], [2.61, 17.95, 17.01], [1.7, 20.13, 18.29], [3.92, 19.27, 18.39], [1.68, 17.9, 19.13], [3.91, 21.46, 19.19], [3.15, 16.1, 30.77], [3.15, 13.23, 30.69], [3.15, 10.51, 31.04], [3.15, 7.83, 30.71], [0.97, 6.51, 30.2], [0.97, 14.67, 30.5], [0.97, 11.95, 30.2], [0.97, 9.07, 30.18], [3.16, 11.93, 28.62], [3.16, 9.19, 28.54], [3.15, 6.43, 28.53], [3.16, 14.61, 28.56], [0.97, 13.33, 27.96], [0.97, 10.56, 27.89], [0.97, 7.87, 27.86], [0.97, 15.84, 27.86], [3.16, 7.92, 26.32], [3.16, 15.96, 26.29], [3.16, 13.24, 26.29], [3.16, 10.5, 26.28], [0.95, 9.19, 25.59], [0.96, 6.42, 25.53], [0.97, 14.66, 25.56], [0.96, 11.86, 25.56], [3.12, 14.72, 23.99], [3.14, 11.87, 23.95], [3.13, 9.1, 23.9], [3.15, 6.32, 23.88], [0.9, 15.99, 23.32], [0.92, 13.31, 23.18], [0.97, 10.65, 23.46], [0.95, 7.41, 23.05], [2.92, 10.69, 20.47], [2.95, 7.58, 21.51], [2.88, 15.88, 21.48], [3.05, 13.11, 21.52], [0.86, 11.92, 20.96], [0.62, 9.28, 21.34], [0.77, 6.47, 20.62], [0.6, 14.69, 20.62], [3.15, 5.16, 30.77], [3.15, 2.29, 30.69], [3.15, 21.45, 31.04], [3.15, 18.77, 30.71], [0.97, 17.45, 30.2], [0.97, 3.73, 30.5], [0.97, 1.01, 30.2], [0.97, 20.01, 30.18], [3.16, 0.99, 28.62], [3.16, 20.13, 28.54], [3.15, 17.37, 28.53], [3.16, 3.67, 28.56], [0.97, 2.39, 27.96], [0.97, 21.5, 27.89], [0.97, 18.81, 27.86], [0.97, 4.9, 27.86], [3.16, 18.86, 26.32], [3.16, 5.02, 26.29], [3.16, 2.3, 26.29], [3.16, 21.44, 26.28], [0.97, 20.13, 25.55], [0.97, 17.36, 25.6], [0.97, 3.71, 25.6], [0.98, 0.87, 25.52], [3.19, 3.78, 24.07], [3.2, 0.89, 23.96], [3.16, 20.08, 23.89], [3.15, 17.31, 23.89], [0.96, 4.96, 23.2], [1.04, 2.32, 23.21], [0.98, 21.5, 23.33], [0.97, 18.64, 23.25], [2.95, 21.63, 21.65], [2.91, 18.57, 21.4], [3.12, 4.89, 21.56], [2.93, 2.03, 20.54], [0.69, 0.93, 21.11], [0.79, 20.09, 20.94], [0.7, 17.32, 21.24], [0.94, 3.43, 20.86]], "largest_force_eV_per_A": 0.021}, "notes_on_the_results": {"warnings": ["The joined cell has rearranged, moving an atom of Cu in Cu₃Sn by 1.2 Å, and another search could end elsewhere."]}, "run_times": ["structure search with the learned potential PET-MAD and D3 (200 atoms): 430 s on 16 vCPUs (AMD EPYC).", "r²SCAN+rVV10 relaxation of a slab in our DFT code, 3 runs (80 to 200 atoms): 110 to 1,113 s each on 16 vCPUs (AMD EPYC).", "r²SCAN+rVV10 single point of a slab in our DFT code (200 atoms): 422 s on 60 vCPUs (Intel Xeon).", "r²SCAN+rVV10 single point of a slab in our DFT code, 2 runs (80 to 120 atoms): 103 to 164 s each on 16 vCPUs (AMD EPYC)."]}